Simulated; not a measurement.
{"formula": "BaCoRhGe2", "space_group": "I-4m2", "property": "surface energy and work function", "of": {"face": "(1 0 1)", "terminations": ["Ge, with Rh at 0.38 Å beneath it as cut", "Ge, with Co at 0.38 Å beneath it as cut"]}, "method": {"name": "r²SCAN on a slab", "program": "dft", "known_error": "In our r²SCAN tests on four faces of Fe and Ni, work functions were 0.25 to 1.0 eV too low, and Fe's mean surface energy matched measurement; other magnets' are untested."}, "notes": ["The slab was started in the crystal's magnetic order, and no other was tried at the face.", "The surface stress is rough: in our test on one face of a metal, it went from 0.8 to 1.9 N/m with the mesh and the thickness.", "The moments are sizes, for each element's outermost atoms, however deep those lie. Each is within a sphere whose radius is about 0.4 of its atom's shortest bond, so a change in that bond at the face changes the value by that alone.", "The cut breaks 15.1 Ba–Ge (3.44 Å), 7.5 Co–Rh (2.89 Å), 3.8 Ba–Ba (4.09 Å), 3.8 Ba–Co (3.69 Å), 3.8 Ba–Rh (3.69 Å), 3.8 Co–Ge (2.38 Å) and 3.8 Rh–Ge (2.38 Å) bonds per nm², for the two new faces together.", "The slab's two sides differ, so its energy and stress are their means, and any pair of numbers is in the order of the terminations.", "The slab is bare and stoichiometric. A learned potential (PET-OMat) chose its cut and starting positions, from which r²SCAN relaxed it, with its middle held. A reconstruction may have been missed, and no other thickness was tried.", "The remaining notes are on the crystal's structure and ground state.", "r²SCAN puts the magnetic metals Cr, Fe and Co too low in energy beside many of their compounds, so one that has been made can seem unstable, most of all where that element is among its competing phases."], "caution": "Some of these results are doubtful; see the notes after them.", "values": {"mean_surface_energy_J_per_m2": 1.14, "work_function_eV": [4.22, 4.17], "mean_tensile_surface_stress_averaged_over_directions_N_per_m": 0.3, "outer_atoms_move_out_from_slab_middle_A": [{"Ge": -0.03}, {"Ge": 0.1}], "moment_within_spheres_of_topmost_atoms_μB": [{"Co": 1.12}, {"Co": 1.69}], "their_moment_within_spheres_in_the_crystal_μB": [{"Co": 0.47}, {"Co": 0.47}]}, "structure": {"cell": {"a": 4.089, "c": 12.309}, "sites": [["Ba", "2a", 0, 0, 0], ["Co", "2c", 0, 0.5, 0.25], ["Rh", "2d", 0, 0.5, 0.75], ["Ge", "4e", 0, 0, 0.3484]], "relaxed_in": "r²SCAN", "starting_structure": "a calculated one from the Open Quantum Materials Database", "slab": {"atoms": 20, "thickness_A": 15.5, "surface_cell": {"a": 4.09, "b": 6.8, "gamma": 107.5}}}, "ground_state": {"method": "r²SCAN", "program": "dft", "energy_above_hull_meV_per_atom": 56, "magnetic_order": "antiferromagnetic", "kind_of_order_is_decided_in_this_method": false}, "notes_on_the_results": {"notes": ["Those differ slightly, which adds to the error of any difference between the runs, and can by itself fail a check.", "The remaining notes are on the crystal's structure and ground state.", "The magnetic order is undecided, since the lowest states are too close to rank with confidence. Only some starts reach its moments, and DFT often gives such a metal moments that the real one lacks, so this one's may not be real."]}, "run_times": {"this_property": ["The learned potential PET-OMat, first guess at the structure, which DFT may not use (10 atoms): 8 s on 4 vCPUs (Intel Xeon).", "The learned potential PET-OMat, screening and relaxations of candidate slabs, 3 runs (at most 96 atoms): from 44 s (1 face) to 3.2 min (12 faces) on 16 vCPUs (AMD EPYC), summing to 5.2 min.", "r²SCAN relaxation in a fixed cell, 3 runs (spin-polarised, cell with vacuum): from 2.2 min (40 atoms, 25 k-points, 5 steps) to 8.9 min (20 atoms, 81 k-points, 7 steps) on 16 vCPUs, summing to 16 min.", "r²SCAN single point, 8 runs (spin-polarised): from 2.2 min (40 atoms, 49 k-points, cell with vacuum) to 9.1 min (40 atoms, 56 k-points, cell with vacuum) on 16 vCPUs, summing to 37 min.", "r²SCAN relaxation in a fixed cell, with its SCF unconverged (40 atoms, 30 k-points, spin-polarised, cell with vacuum, 2 steps): 98 min on 16 vCPUs (AMD EPYC).", "r²SCAN relaxation in a fixed cell (40 atoms, 30 k-points, spin-polarised, cell with vacuum, 6 steps): 3.8 h on 32 vCPUs (Intel Xeon).", "Together these used 163 vCPU-hours.", "These runs were for 4 cuts of its faces together."]}}